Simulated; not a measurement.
{"formula": "Sr2GaNbO6", "space_group": "I4/m", "property": "electronic permittivity and Born charges", "method": {"name": "HSE06 perturbation theory, with the ions held, on the structure from r²SCAN", "program": "dft", "known_error": "In our tests of HSE06 on 19 crystals without moments, the electronic permittivity was typically 2% from the measured one, and at worst 35% too low."}, "notes": ["The indices and the reflectance, at normal incidence, hold well below the gap and above the vibrations, and the polarisability is by Clausius and Mossotti's relation. A single permittivity is a mean over directions, and the single index and the reflectance follow from the mean electronic permittivity. The principal indices are listed lowest first, and the birefringence is their spread.", "Tensors have x along a and y in the plane of a and b, and a Born tensor is that of the atom at its site's listed position, with a row for each direction of the field. An element's sites are numbered in the structure's order.", "The structure's stability wasn't tested in HSE06.", "The remaining notes are on the crystal's structure and ground state.", "In a wide-gap oxide of Ti, V, Nb, Ta, Mo or W, the gap in r²SCAN is typically 0 to 15% below the measured edge of absorption, by our tests."], "structure": {"cell": {"a": 5.562, "c": 7.928}, "sites": [["Sr", "4d", 0, 0.5, 0.25], ["Ga", "2a", 0, 0, 0], ["Nb", "2b", 0, 0, 0.5], ["O", "4e", 0, 0, 0.2501], ["O", "8h", 0.2219, 0.2778, 0]], "relaxed_in": "r²SCAN", "starting_structure": "a calculated one from the Materials Cloud three-dimensional crystals database, as copied in the data set Massive Atomic Diversity"}, "values": {"electronic_permittivity": 4.18, "refractive_index": 2.04, "principal_refractive_indices": [2.041, 2.041, 2.049], "birefringence": 0.007, "reflectance_below_the_gap": 0.118, "electronic_polarisability_Å3_per_formula_unit": 15.1, "electronic_permittivity_tensor": [[4.17, 0, 0], [0, 4.17, 0], [0, 0, 4.2]], "born_charges_e": [{"site": "Sr", "mean": 2.54, "tensor": [[2.51, -0.05, 0], [0.05, 2.51, 0], [0, 0, 2.59]]}, {"site": "Ga", "mean": 4.28, "tensor": [[4.27, 0.22, 0], [-0.22, 4.27, 0], [0, 0, 4.3]]}, {"site": "Nb", "mean": 6.52, "tensor": [[6.52, -0.12, 0], [0.12, 6.52, 0], [0, 0, 6.52]]}, {"site": "O1", "mean": -2.65, "tensor": [[-1.88, -0.03, 0], [0.03, -1.88, 0], [0, 0, -4.19]]}, {"site": "O2", "mean": -2.65, "tensor": [[-3.23, -1.12, 0], [-1.15, -2.81, 0], [0, 0, -1.91]]}]}, "ground_state": {"method": "r²SCAN", "program": "dft", "energy_above_hull_meV_per_atom": 0, "magnetic_order": "none"}, "run_times": {"this_property": ["HSE06 single point (10 atoms, 3×3×3 k-mesh): 8 s on 16 vCPUs (AMD EPYC).", "HSE06 DFPT permittivity and Born charges with their ground state (10 atoms, 3×3×3 k-mesh, 4×4×4 k-mesh for the field's response in a reduced basis, 3×3×3 k-mesh for the exact exchange in that response): 3.7 min on 16 vCPUs (AMD EPYC).", "Together these used 62 vCPU-minutes."]}}